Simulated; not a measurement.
{"formula": "Ti3O5", "space_group": "C2/m", "property": "relaxed structure and formation energy", "method": {"name": "r²SCAN+U (U = 1.4 eV on Ti)", "program": "dft", "known_error": "On oxides and halides with a U in our tests, it missed measured formation enthalpies by 0.03 eV per atom and volumes by 1% on average. Its competing phases and elements may have used any of our builds. Put on one zero, their energies agreed within 0.13 meV per atom in nine of ten, but about one magnetic run in fifty ended in another state."}, "notes": ["A learned potential took the relaxation's first steps, and DFT finished it. No distortion of lower symmetry was looked for, except any that an order of spins or orbitals brings, so the crystal may be unstable against one.", "The hull is built from a list of measured and predicted phases of these elements, in the same method. Most of those were relaxed by a learned potential and then loosely by DFT, which in a few left the potential's cell as it was.", "The energies of the metals with a U, and of O₂, F₂ and Cl₂, each have a shift that is fitted to measured formation enthalpies.", "A label such as Ti1 counts that element's sites, in the structure's order.", "The formation energy is relative to Ti's fitted energy and O₂'s fitted energy.", "A real form can lie above another if it is made at high pressure or temperature. DFT can also misrank two forms, as r²SCAN puts rutile above anatase, and hcp Co above bcc.", "In our tests on six oxides and oxyhalides of Ti or V with one d electron, the gap in r²SCAN with a U was 0.1 to 0.7 eV too narrow in three, but about 0.8 too wide in the three whose measured gaps are only 0.1 to 0.2 eV.", "r²SCAN+U can choose the wrong magnetic order, or give one to a crystal that really has none.", "A U can give moments to a compound with one d electron that really has none, as it does the metal SrVO₃, and VO₂, whose ions really pair."], "caution": "Some of these results are doubtful; see the notes after them.", "structure": {"cell": {"a": 9.95, "b": 3.808, "c": 9.507, "beta": 91.59}, "sites": [["Ti", "4i", 0.0605, 0, 0.3579], ["Ti", "4i", 0.1336, 0, 0.0478], ["Ti", "4i", 0.2144, 0, 0.7319], ["O", "4i", 0.0465, 0, 0.8462], ["O", "4i", 0.1247, 0, 0.5631], ["O", "4i", 0.2468, 0, 0.2435], ["O", "4i", 0.3187, 0, 0.9384], ["O", "4i", 0.399, 0, 0.6583]], "relaxed_in": "r²SCAN+U (U = 1.4 eV on Ti)", "before_relaxation": {"source": "a measured one from the Crystallography Open Database", "space_group": "C2/m", "cell": {"a": 9.752, "b": 3.802, "c": 9.442, "beta": 91.92}, "sites": [["Ti", "4i", 0.0538, 0, 0.3659], ["Ti", "4i", 0.128, 0, 0.044], ["Ti", "4i", 0.2214, 0, 0.7331], ["O", "4i", 0.047, 0, 0.842], ["O", "4i", 0.134, 0, 0.559], ["O", "4i", 0.241, 0, 0.245], ["O", "4i", 0.324, 0, 0.94], ["O", "4i", 0.412, 0, 0.655]]}}, "values": {"formation_energy_eV_per_atom": -3.196, "energy_above_hull_meV_per_atom": 24, "band_gap_eV": 0.65, "gap_is_direct": true, "least_direct_gap_eV": 0.65, "density_g_per_cm3": 4.13, "volume_Å3_per_atom": 11.25, "magnetic_order": "antiferromagnetic", "kind_of_order_is_decided_in_this_method": true, "net_moment_μB_per_formula_unit": 0.0, "dimensions_of_bonding": 3, "is_polar": false, "nearest_neighbours_Å": {"Ti–O": 1.81}, "neighbours": {"Ti1": "6 O at 1.95 to 2.19 Å [TiO₆ octahedron, uneven bonds, angles 77 to 103°]", "Ti2": "6 O at 1.97 to 2.15 Å and 1 Ti at 2.78 Å [TiO₆ octahedron, angles 80 to 100°]", "Ti3": "6 O at 1.81 to 2.20 Å [TiO₆ octahedron, uneven bonds, angles 79 to 101°]", "O1 and O4": "4 Ti at 1.97 to 2.20 Å", "O2 and O5": "3 Ti at 1.81 to 2.04 Å", "O3": "4 Ti (2 at 1.96, 1 at 2.15 and 1 at 2.17 Å)"}, "lowest_mixture_of_other_formulas": [{"formula": "Ti4O7", "space_group": "P1", "share_of_atoms": 0.688, "formation_energy_eV_per_atom": -3.238, "structure_is_from": "the Materials Project"}, {"formula": "Ti2O3", "space_group": "Immm", "share_of_atoms": 0.312, "formation_energy_eV_per_atom": -3.146, "structure_is_from": "OQMD"}], "energy_above_that_mixture_meV_per_atom": 13}, "measured": ["Measured at an unlisted temperature: a = 9.752 Å, b = 3.802 Å, c = 9.442 Å and β = 91.92° (Åsbrink and Magnéli, Acta Crystallographica 12, 575, 1959; COD 2310725). The relaxed volume is 2.9% larger. In the measured cell, the relaxed fractional coordinates put every atom within 0.14 Å of its measured place.", "The measured enthalpy of formation is −3.186 eV per atom, at room temperature, taken here to be of the form with space group C2/m (quoted by Friedrich et al., arXiv:1811.08952, 2018).", "The measured heat capacity is 19.35 J/(K·mol of atoms), at 298 K (quoted by the CRC Handbook of Chemistry and Physics, 2000).", "The measured standard entropy is 16.16 J/(K·mol of atoms), at 298 K (quoted by the CRC Handbook of Chemistry and Physics, 2000).", "A measured enthalpy of formation is usually for about 298 K, and from the elements in their standard states. It includes zero-point motion and the heat that the compound and its elements take up from 0 K, which a calculated formation energy leaves out.", "Measured: band gap 0.14 eV.", "Measured: density 4.21 g/cm³ (298 K).", "Measured: density 4.24 g/cm³ (monoclinic, X-ray density).", "Measured: density 4.24 g/cm³ (298 K).", "Measured: formation enthalpy -587.65 kcal/mol, or -3.1854 eV/atom (298 K).", "Measured: formation enthalpy -2461 kJ/mol, or -3.188 eV/atom (monoclinic, 298 K).", "Measured: formation enthalpy -2459.4 kJ/mol, or -3.1862 eV/atom (298 K).", "Measured: volume 10.93 Å³/atom (diffraction)."], "notes_on_the_results": {"notes": ["Through its 6 O, Ti1 shares edges with 5 Ti, and corners with 4 Ti (Ti–O–Ti 154 to 175°). Through its 6 O, Ti2 shares edges with 7 Ti, and corners with 4 Ti (Ti–O–Ti 151 to 176°). Through its 6 O, Ti3 shares edges with 6 Ti, and corners with 4 Ti (Ti–O–Ti 154 to 176°).", "The crystal lies 24 meV per atom above another structure of this formula, one from our own calculations in space group Cmc2_1. That structure has a formation energy of −3.220 eV per atom and 11.8 Å³ per atom, and is listed with 16 atoms in its primitive cell. On its own mesh of k-points, that structure's gap is 0.6 eV in r²SCAN+U (a full calculation may find another magnetic order, and a gap that differs by about 1 eV).", "The relaxed crystal is itself among the listed phases, one from the Materials Project, and the Materials Project or the COD lists a sample in its space group.", "Occupations of the d shells' natural orbitals, out of 1 for each spin, with U = 1.4 eV on Ti: Ti1, majority 0.85, 0.25, 0.19, 0.13 × 2 and minority 0.23, 0.19, 0.12 × 2, 0.11; Ti2, majority 0.91, 0.24, 0.19, 0.13, 0.11 and minority 0.22, 0.19, 0.13, 0.12, 0.10; Ti3, 0.29, 0.28, 0.21, 0.18, 0.15 in both spins.", "The electrons with a U may settle in several states, and this is the lowest that a search found in this cell.", "The band gap is direct, at Γ."]}, "run_times": {"relaxation_and_ground_state": ["r²SCAN+U single point, 52 runs (spin-polarised): from 9 s (16 atoms, 72 k-points) to 1.7 min (32 atoms, 90 k-points, light settings) on 16 vCPUs, summing to 17 min.", "r²SCAN+U single point (16 atoms, 72 k-points, spin-polarised): 5 s on one H100 GPU.", "r²SCAN+U single point, 5 runs (16 atoms): from 13 s (160 k-points, light settings) to 77 s (588 k-points, spin-polarised) on 4 vCPUs, summing to 2.4 min.", "r²SCAN+U search for the lowest filling of the orbitals, 5 runs (16 atoms, spin-polarised, light settings): from 31 s to 5.0 min (both of those: 24 k-points) on 4 vCPUs, summing to 15 min.", "r²SCAN+U relaxation, 9 runs (spin-polarised): from 27 s (16 atoms, 108 k-points, 9 steps) to 4.9 min (32 atoms, 140 k-points, 12 steps) on 16 vCPUs (AMD EPYC), summing to 15 min.", "r²SCAN+U single point, 14 runs (spin-polarised): from 28 s to 1.9 min (both of those: 16 atoms, 160 k-points, light settings) on 16 vCPUs (AMD EPYC), summing to 9.6 min.", "r²SCAN+U single point, 2 runs (16 atoms, spin-polarised): 37 s (30 k-points, light settings) and 60 s (48 k-points) on 4 vCPUs.", "r²SCAN+U relaxation, with its SCF unconverged (16 atoms, 240 k-points, spin-polarised, 1 step): 4.4 min on 16 vCPUs (AMD EPYC).", "r²SCAN+U relaxation (16 atoms, 240 k-points, spin-polarised, 14 steps): 26 min on 16 vCPUs (AMD EPYC).", "r²SCAN+U single point (16 atoms, 48 k-points, spin-polarised): 31 s on 4 vCPUs (Intel Xeon).", "r²SCAN+U single point, 3 runs (16 atoms, spin-polarised): from 17 s (60 k-points) to 34 s (192 k-points) on 16 vCPUs (Intel Xeon), summing to 70 s.", "r²SCAN+U relaxation, 4 runs (16 atoms, spin-polarised): from 38 s (192 k-points, 2 steps) to 68 s (108 k-points, 12 steps) on 16 vCPUs (Intel Xeon), summing to 3.6 min.", "r²SCAN+U single point with band energies, 2 runs (16 atoms, 240 k-points, spin-polarised): 18 s (bands at 5 k-points) and 56 s (bands at 201 k-points) on 16 vCPUs (AMD EPYC).", "Together these used 22 vCPU-hours and 5 s of an H100."]}}